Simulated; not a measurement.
{"formula": "RbLi2CeBr6", "space_group": "R-3", "property": "electric field gradients and quadrupole couplings", "method": {"name": "r²SCAN+U (U = 1 eV on Ce)", "program": "dft", "known_error": "In our tests on 74 crystals, none a known magnet or with a U, 83 quadrupole couplings lay typically 10% from the measured ones, but small ones can be far off, and in four salts with nearly degenerate d orbitals Fe's Mössbauer splittings were mostly 1.6 to 3 times too large."}, "notes": ["The gradients are for atoms at rest. Vzz is the tensor's principal value of largest size. A coupling is the size of eQVzz/h, for the isotope's tabulated quadrupole moment Q (Stone, IAEA, INDC(NDS)-0833, 2021).", "Spin–orbit coupling is left out, which can move the gradients at and beside Ce. In our tests it moved some heavy elements' by next to nothing, and Bi's in Bi₂Se₃ by over half.", "The gradients are those of the magnetic state, whose order, uneven filling of the orbitals or slight distortion can give a site a gradient or an asymmetry that the structure's symmetry forbids. Where it makes a site's atoms differ, the largest is given. An NQR line leaves out the hyperfine field of that order, which would split it.", "The remaining notes are on the crystal's structure and ground state.", "In our tests on UO₂, CeO₂ and CeF₃, the gap in r²SCAN+U was about 1 to 3 eV too narrow (against the measured gaps in Chen and Kaltsoyannis, J. Phys. Chem. C 126, 11426, 2022; Lukens et al., Chemical Science, 2023; and Itoh et al., Journal of Luminescence, 2009).", "r²SCAN+U can choose the wrong magnetic order, or give one to a crystal that really has none."], "caution": "The crystal's structure or ground state is in some doubt; see the notes after the results.", "values": {"sites": {"Rb": {"Vzz_1e21_V_per_m2": -3.28, "asymmetry": 0.0, "isotope": "87Rb", "quadrupole_coupling_size_MHz": 10.6, "highest_NQR_line_MHz": 5.3}, "Li": {"Vzz_1e21_V_per_m2": 0.0}, "Ce": {"Vzz_1e21_V_per_m2": null}, "Br": {"Vzz_1e21_V_per_m2": 3.4, "asymmetry": 0.5, "Vzz_axis": "at 78° to its shortest bond (to Li)", "isotope": "79Br", "quadrupole_coupling_size_MHz": 25.4, "highest_NQR_line_MHz": 13.2}}}, "structure": {"cell": {"a": 7.091, "c": 24.856}, "sites": [["Rb", "3a", 0, 0, 0], ["Li", "6c", 0, 0, 0.1707], ["Ce", "3b", 0, 0, 0.5], ["Br", "18f", 0.0003, 0.3472, 0.4369]], "relaxed_in": "r²SCAN+U (U = 1 eV on Ce)", "starting_structure": "a calculated one from the Alexandria database"}, "ground_state": {"method": "r²SCAN+U", "program": "dft", "energy_above_hull_meV_per_atom": 31, "magnetic_order": "ferromagnetic", "kind_of_order_is_decided_in_this_method": false}, "notes_on_the_results": {"notes": ["In 10²¹ V/m², Vzz comes out as +3.81 (asymmetry 0.00) at Ce. That isn't given as a value, since the f shell may be partly filled, and this calculation can't be relied on for which of its orbitals are filled.", "By Löwdin's projections, Br's p orbital along the axis of Vzz holds 1.81 electrons, and the two across it 1.88 each on average. These counts move charge from anions to cations, so they compare only between sites with like neighbours, and to about 0.03 electron. In our tests an imbalance of under 0.2 electron followed the gradient poorly.", "At Li, Vzz is under 0.005 in size, and is counted as zero.", "The remaining notes are on the crystal's structure and ground state.", "The magnetic order is undecided, since the lowest states are too close to rank with confidence. The spins lie 7.1 Å or more apart and hardly couple, so they would be paramagnetic at all but the lowest temperatures.", "The electrons with a U may settle in several states, and this is the lowest that a search found in this cell."]}, "run_times": {"this_property": ["r²SCAN+U single point with electric field gradients (10 atoms, 128 k-points, spin-polarised): 17 s on 16 vCPUs (Intel Xeon).", "r²SCAN+U single point (10 atoms, 128 k-points, spin-polarised): 17 s on 16 vCPUs (Intel Xeon).", "Together these used 9.1 vCPU-minutes."]}}